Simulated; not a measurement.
{"formula": "ZnGa2S4", "space_group": "I-4", "property": "relaxed structure and ground state", "method": {"name": "BLYP", "program": "dft", "in_general": "The crystal is relaxed with density functional theory in a plane-wave PAW code, using BLYP, a GGA functional, with spin. DFT starts from a learned potential's guess (PET-MAD or PET-OMat) where that lies near the starting structure, and from the starting structure too where the guess goes far. A few collinear magnetic orders are tried wherever a moment survives, and the relaxation keeps the starting symmetry unless such an order lowers it. All this is at 0 K, for perfectly ordered crystals, without zero-point energy, spin–orbit coupling, a Hubbard U or long-range dispersion forces."}, "structure": {"cell": {"a": 5.489, "c": 10.709}, "sites": [["Zn", "2a", 0, 0, 0], ["Ga", "2b", 0, 0, 0.5], ["Ga", "2c", 0, 0.5, 0.25], ["S", "8g", 0.2445, 0.2458, 0.6286]], "relaxed_in": "BLYP", "starting_structure": "a calculated one from the Materials Project", "before_relaxation": {"space_group": "I-4", "cell": {"a": 5.309, "c": 10.415}, "sites": [["Zn", "2a", 0, 0, 0], ["Ga", "2b", 0, 0, 0.5], ["Ga", "2c", 0, 0.5, 0.25], ["S", "8g", 0.2409, 0.2506, 0.6301]]}}, "values": {"volume_Å3_per_atom": 23.05, "density_g_per_cm3": 3.43, "formation_energy_eV_per_atom": -0.76, "band_gap_eV": 1.91, "least_direct_gap_eV": 1.91, "magnetic_order": "none"}, "notes_on_the_results": {"notes": ["Relaxed ZnGa₂S₄: space group I-4, 7 atoms in the primitive cell, 23.05 Å³ per atom, 3.43 g/cm³", "Neighbours: Zn has 4 S at 2.41 Å [ZnS₄ tetrahedron]. Ga1 has 4 S at 2.35 Å [GaS₄ tetrahedron]. Ga2 has 4 S at 2.34 Å [GaS₄ tetrahedron]. S has 2 Ga at 2.34 and 2.35 Å and 1 Zn at 2.41 Å. The shortest Zn–Ga distance is 3.83 Å and Ga–Ga 3.83 Å.", "Formation energy: −0.760 eV per atom, from hcp Zn (space group P6_3/mmc), α-Ga (space group Cmce) and orthorhombic S₈ (space group Fddd).", "Magnetism: no moments survive from a start with parallel spins.", "Band gap (BLYP): 1.91 eV, direct, at Γ."]}, "run_times": {"this_calculation": ["BLYP single point, 2 runs (7 atoms): 4 s (75 k-points, spin-polarised) and 6 s (245 k-points) on 4 vCPUs (AMD EPYC).", "BLYP relaxation (7 atoms, 75 k-points, 6 steps): 5 s on 4 vCPUs (AMD EPYC).", "BLYP single point with band energies, 2 runs (7 atoms, 75 k-points): 5 s (bands at 18 k-points) and 8 s (bands at 80 k-points) on 4 vCPUs (AMD EPYC).", "Together these used 1.9 vCPU-minutes."]}}